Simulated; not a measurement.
{"formula": "CaCuAu4", "space_group": "C2/m", "property": "orbital make-up of the electronic states", "method": {"name": "r²SCAN, with Löwdin's projections of the states", "program": "our DFT code", "known_error": "In our tests on 61 crystals, our DFT code and VASP agreed within 0.05 eV on a centre and 1 point on a share nine times in ten, but another choice of orbitals often changes a share by 10 to 60% of itself, and typically moves a centre by 0.1 eV, or by 0.3 for an early metal's d and 0.7 for a metal's p."}, "notes": ["Our DFT code projects the states on free atoms' orbitals, made orthogonal by Löwdin's method, and our own script averages over energy, so counts and shares are approximate.", "A shell's centre is the mean energy of the middle 80% of its filled states, over all its element's atoms, and its marks are the means around their 10% and 90% points. Its count includes its share of the bonds, so a formally empty shell has one too.", "Energies are from the Fermi level, and states are counted down to −12 eV. A shell may have gaps between its marks, so its centre is a mean and needn't be a level. Weight in a distant band can pull a mark far out, and the centre too.", "Densities of states are of both spins, and are converged to about 5%, except beside narrow peaks and in dips. Those at the Fermi level are averaged over about 0.1 eV, so beside a steep edge they take in its tail.", "The empty d shell of Ca is projected on for the shares, and not for the counts.", "The d shell of Ca is wide enough to take in part of the neighbours' states, so its weight at the Fermi level can be too high.", "These states are calculated without spin–orbit coupling, which would split Au 5d."], "caution": "Some of these results are doubtful; see the notes after them.", "values": {"filled_shells": {"Cu 3d": {"electrons_per_atom": 9.8, "centre_eV": -2.55, "lower_mark_eV": -4.5, "upper_mark_eV": -1.7}, "Au 5d": {"electrons_per_atom": 9.8, "centre_eV": -4.32, "lower_mark_eV": -5.8, "upper_mark_eV": -2.5}}, "states_at_the_fermi_level_per_eV_per_atom": 0.25, "mean_states_per_eV_per_atom_in_ranges_from_the_fermi_level": {"−1.5 to 0 eV": 0.32, "−0.3 to 0 eV": 0.3, "0 to 0.3 eV": 0.25, "0 to 1.5 eV": 0.28}, "shares_at_the_fermi_level_percent": {"Ca 3d": 16, "Au 5d": 14, "Cu 3d": 7, "the rest": 62}, "states_at_the_fermi_level_per_eV_per_atom_of_its_element": {"Ca 3d": 0.25, "Cu 3d": 0.11, "Au 5d": 0.053}}, "structure": {"cell": {"a": 13.237, "b": 6.781, "c": 5.39, "beta": 111.18}, "sites": [["Ca", "4i", 0.2123, 0, 0.1624], ["Cu", "4i", 0.4798, 0, 0.2644], ["Au", "4g", 0, 0.2013, 0], ["Au", "4i", 0.3185, 0, 0.7613], ["Au", "8j", 0.1153, 0.2045, 0.5796]], "relaxed_in": "r²SCAN", "starting_structure": "a calculated one from the Alexandria database"}, "ground_state": {"method": "r²SCAN", "program": "our DFT code", "energy_above_hull_meV_per_atom": 58, "magnetic_order": "none"}, "notes_on_the_results": {"notes": ["Within 1.5 eV of the Fermi level the density of states, per eV and atom and averaged over about 0.1 eV, is highest (0.40) at the lower end of that range. Within 1.5 eV of the Fermi level it is lowest (0.24) at +0.05 eV.", "The rest of the states lies in shells that aren't named, such as most elements' outer s, or in no orbital, as between the atoms. At the Fermi level it is so large that the named shells are a poor description. Most metals' empty p shells aren't projected on, so their neighbours' counts and shares take in part of that weight."]}, "run_times": {"this_property": ["Our DFT code, r²SCAN single point with density of states, 2 runs (12 atoms, 252 k-points, 1,573-point k-mesh for the density of states): 94 to 96 s each on 16 vCPUs (Intel Xeon).", "Of these, the runs added for the analysis of the shells (methods run: r²SCAN) used 26 vCPU-minutes.", "Of these, the runs added for the analysis of the Fermi level (methods run: r²SCAN) used 25 vCPU-minutes.", "A calculation may also rest on runs that weren't added for it."]}}